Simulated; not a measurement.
{"formula": "Sc2Au8Zn", "space_group": "Immm", "property": "orbital make-up of the electronic states", "method": {"name": "r²SCAN, with Löwdin's projections of the states", "program": "our DFT code", "known_error": "In our tests on 61 crystals, our DFT code and VASP agreed within 0.05 eV on a centre and 1 point on a share nine times in ten, but another choice of orbitals often changes a share by 10 to 60% of itself, and typically moves a centre by 0.1 eV, or by 0.3 for an early metal's d and 0.7 for a metal's p."}, "notes": ["Our DFT code projects the states on free atoms' orbitals, made orthogonal by Löwdin's method, and our own script averages over energy, so counts and shares are approximate.", "A shell's centre is the mean energy of the middle 80% of its filled states, over all its element's atoms, and its marks are the means around their 10% and 90% points. Its count includes its share of the bonds, so a formally empty shell has one too.", "In our tests against measurement (in arXiv:1505.05245 and arXiv:2007.11150), r²SCAN put the d states of Zn and Cd 1.6 to 3.2 eV too high.", "Energies are from the Fermi level, and states are counted down to −12 eV, or −17 for Sc 3d and Zn 3d. A shell may have gaps between its marks, so its centre is a mean and needn't be a level. Weight in a distant band can pull a mark far out, and the centre too.", "Densities of states are of both spins, and are converged to about 5%, except beside narrow peaks and in dips. Those at the Fermi level are averaged over about 0.1 eV, so beside a steep edge they take in its tail.", "The d shell of Sc is wide enough to take in part of the neighbours' states, so its weight in the filled states and at the Fermi level can be too high.", "These states are calculated without spin–orbit coupling, which would split Au 5d."], "caution": "Some of these results are doubtful; see the notes after them.", "structure": {"cell": {"a": 4.717, "b": 6.417, "c": 13.092}, "sites": [["Sc", "4i", 0, 0, 0.1972], ["Au", "4g", 0, 0.2261, 0], ["Au", "4j", 0.5, 0, 0.3254], ["Au", "8l", 0, 0.2806, 0.3669], ["Zn", "2c", 0.5, 0.5, 0]], "relaxed_in": "r²SCAN", "starting_structure": "a calculated one from the Alexandria database"}, "values": {"filled_shells": {"Sc 3d": {"electrons_per_atom": 1.9, "centre_eV": -2.85, "lower_mark_eV": -6.3, "upper_mark_eV": -0.3}, "Au 5d": {"electrons_per_atom": 9.7, "centre_eV": -4.73, "lower_mark_eV": -6.3, "upper_mark_eV": -3.1}, "Zn 3d": {"electrons_per_atom": 10.0, "centre_eV": -7.72, "lower_mark_eV": -8.1, "upper_mark_eV": -6.2}}, "states_at_the_fermi_level_per_eV_per_atom": 0.36, "mean_states_per_eV_per_atom_in_ranges_from_the_fermi_level": {"−1.5 to 0 eV": 0.32, "−0.3 to 0 eV": 0.34, "0 to 0.3 eV": 0.3, "0 to 1.5 eV": 0.41}, "shares_at_the_fermi_level_percent": {"Sc 3d": 37, "Au 5d": 12, "the rest": 51}, "states_at_the_fermi_level_per_eV_per_atom_of_its_element": {"Sc 3d": 0.73, "Au 5d": 0.057, "Zn 3d": 0.007}}, "ground_state": {"method": "r²SCAN", "program": "our DFT code", "energy_above_hull_meV_per_atom": 55, "magnetic_order": "none"}, "notes_on_the_results": {"notes": ["Within 1.5 eV of the Fermi level the density of states, per eV and atom and averaged over about 0.1 eV, is highest (0.59) at the upper end of that range. Within 1.5 eV of the Fermi level it is lowest (0.26) at +0.30 eV.", "The rest of the states lies in shells that aren't named, such as most elements' outer s, or in no orbital, as between the atoms. At the Fermi level it is so large that the named shells are a poor description. Most metals' empty p shells aren't projected on, so their neighbours' counts and shares take in part of that weight."]}, "run_times": {"this_property": ["Our DFT code, r²SCAN single point with density of states (11 atoms, 8×8×8 k-mesh, 15×15×15 k-mesh for the density of states): 85 s on 16 vCPUs (Intel Xeon)."]}}